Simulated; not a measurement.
{"material": "amorphous GaYO₃ on 3C-SiC", "family": "amorphous insulators on silicon, germanium and other cubic channels", "design": {"channel": "3C-SiC", "host": "Ga", "guest": "Y", "share": 0.5, "nitrogen": 0}, "what": "one periodic stack of amorphous GaYO₃ and 3C-SiC(001), with two interfaces", "formula": "Ga17Y17C60O71Si70", "method": "A stack is periodic, with two abrupt interfaces on 3C-SiC(001), and has no native oxide, interlayer, hydrogen or fixed charge. Both of the channel's faces end in Si. The insulator has just enough extra anions to take the electrons of the faces' cut bonds. The insulator was melted and quenched between the faces by the learned potential PET-MAD, with every mass set to 25 u, under restraints that keep the channel whole, its back bonds free of anions, the anions apart and the film unpolarised. Then r²SCAN relaxed it for up to about eight steps at one k-point, with the channel's inner planes held, and lined up the two sides by the potentials at their atoms. The insulator's edges are medians over 6 cells of the glass alone, which PET-MAD quenched and r²SCAN relaxed. They are from PBE0 with 1/ε∞ of exact exchange, in one snapshot of PET-MAD's zero-point and 300 K vibrations. The channel's edges are HSE06's at r²SCAN's lattice, with the valence edge raised as spin–orbit coupling raises r²SCAN's. The code is our DFT code, but for the channel's lattice and spin–orbit shift and the glass's ε∞, which are VASP's.", "check_against_measurements": {"summary": "This method failed its check, against internal photoemission from one group on 12 channels and photoemission from seven groups on silicon. Between channels, a change in the insulator's conduction edge over the channel's valence edge was 0.68 eV off (root mean square), where 0.5 was allowed and predicting no change gives 0.70. A change of insulator was 0.69 eV off for electrons, against 0.64, and 0.87 for holes, against 0.92. Without silica, both were about twice as far off as predicting no change. Against internal photoemission, the conduction edges of insulators other than silica lay 0.5 eV too low on silicon, on average, and 0.5 eV too high on germanium. Barriers for holes were 0.7 eV too high on average, and Al₂O₃'s and HfO₂'s on silicon 0.9 to 2.3 eV too high. Nine of the alloy channels weren't compared, SiGe among them. The channel's gap, which the barrier for electrons subtracts, is unchecked, as are the density, the permittivity and the bonds.", "properties": {}}, "caveats": ["The potential feels no long-range field, and it sets where the ions near the interface end up, and so the interface's dipole. Melting eight pairs again in r²SCAN moved their mean barriers by up to 0.7 eV, and the standard errors leave that out.", "A stack has a gap if r²SCAN gives it over 0.3 eV at its one k-point. The others are averaged in, and the mean is unsound if they are the majority.", "By our own rule, a cell is partly crystallised if its cations' strongest Bragg peak is over half a perfect crystal's. Glassy ones have 0.15 to 0.4 of it, and some lie between.", "The hybrid's gaps of these glasses can miss those of real films by about 2 eV either way. Silica's is 9.9 eV against a measured 8.9 (Afanas'ev and Stesmans, 2000)."], "this_stack": {"electron_barrier_ev": 2.111, "hole_barrier_ev": 1.094, "r2scan_gap_at_one_k_point_ev": 2.483}, "mean_of_all_stacks": {"electron_barrier_ev": 1.646, "hole_barrier_ev": 1.557, "percent_with_a_gap": 100.0}, "partly_crystallised": false, "strongest_bragg_peak_of_the_cations": 0.436, "mean_atom_of_the_channel_faces": {"bonds_to_insulator_anions": 2.0, "bonds_to_insulator_cations": 0.0, "bonds_along_the_face": 0.0, "share_with_under_four_bonds": 0.0}, "largest_force_left_ev_angstrom": 0.422, "quench_ps": 13.8, "structure_from_learned_potential": {"lattice_angstrom": [[8.708, 4.354, 0.0], [-4.354, 8.708, 0.0], [0.0, 0.0, 30.6]], "sites_fractional": [["Si", 0.9653, 0.0075, 0.4305], ["Si", 0.322, 0.0979, 0.4309], ["Si", 0.1736, 0.3855, 0.4328], ["Si", 0.5226, 0.5181, 0.4293], ["Si", 0.3968, 0.7982, 0.426], ["Si", 0.6857, 0.8945, 0.4244], ["Si", 0.6069, 0.2037, 0.4244], ["Si", 0.8885, 0.3002, 0.4213], ["Si", 0.817, 0.6062, 0.4229], ["Si", 0.1044, 0.7027, 0.4264], ["C", 0.2479, 0.2451, 0.3961], ["C", 0.3532, 0.9518, 0.3919], ["C", 0.4534, 0.6511, 0.3912], ["C", 0.5498, 0.3567, 0.3933], ["C", 0.6462, 0.0504, 0.3903], ["C", 0.7503, 0.7514, 0.3895], ["C", 0.8487, 0.4527, 0.3882], ["C", 0.9407, 0.1489, 0.3891], ["C", 0.0484, 0.8589, 0.3948], ["C", 0.1529, 0.5454, 0.3941], ["Si", 0.099, 0.1964, 0.3567], ["Si", 0.199, 0.904, 0.3572], ["Si", 0.3014, 0.5972, 0.3568], ["Si", 0.397, 0.3019, 0.3576], ["Si", 0.498, 0.9999, 0.3548], ["Si", 0.6005, 0.7, 0.3547], ["Si", 0.6981, 0.4021, 0.3546], ["Si", 0.7961, 0.0985, 0.354], ["Si", 0.9018, 0.8035, 0.3558], ["Si", 0.0034, 0.4996, 0.3553], ["C", 0.15, 0.05, 0.3201], ["C", 0.45, 0.15, 0.3201], ["C", 0.35, 0.45, 0.3201], ["C", 0.65, 0.55, 0.3201], ["C", 0.55, 0.85, 0.3201], ["C", 0.85, 0.95, 0.3201], ["C", 0.75, 0.25, 0.3201], ["C", 0.05, 0.35, 0.3201], ["C", 0.95, 0.65, 0.3201], ["C", 0.25, 0.75, 0.3201], ["Si", 0.0, 0.0, 0.2846], ["Si", 0.3, 0.1, 0.2846], ["Si", 0.2, 0.4, 0.2846], ["Si", 0.5, 0.5, 0.2846], ["Si", 0.4, 0.8, 0.2846], ["Si", 0.7, 0.9, 0.2846], ["Si", 0.6, 0.2, 0.2846], ["Si", 0.9, 0.3, 0.2846], ["Si", 0.8, 0.6, 0.2846], ["Si", 0.1, 0.7, 0.2846], ["C", 0.25, 0.25, 0.249], ["C", 0.35, 0.95, 0.249], ["C", 0.45, 0.65, 0.249], ["C", 0.55, 0.35, 0.249], ["C", 0.65, 0.05, 0.249], ["C", 0.75, 0.75, 0.249], ["C", 0.85, 0.45, 0.249], ["C", 0.95, 0.15, 0.249], ["C", 0.05, 0.85, 0.249], ["C", 0.15, 0.55, 0.249], ["Si", 0.1, 0.2, 0.2134], ["Si", 0.2, 0.9, 0.2134], ["Si", 0.3, 0.6, 0.2134], ["Si", 0.4, 0.3, 0.2134], ["Si", 0.5, 1.0, 0.2134], ["Si", 0.6, 0.7, 0.2134], ["Si", 0.7, 0.4, 0.2134], ["Si", 0.8, 0.1, 0.2134], ["Si", 0.9, 0.8, 0.2134], ["Si", 1.0, 0.5, 0.2134], ["C", 0.15, 0.05, 0.1779], ["C", 0.45, 0.15, 0.1779], ["C", 0.35, 0.45, 0.1779], ["C", 0.65, 0.55, 0.1779], ["C", 0.55, 0.85, 0.1779], ["C", 0.85, 0.95, 0.1779], ["C", 0.75, 0.25, 0.1779], ["C", 0.05, 0.35, 0.1779], ["C", 0.95, 0.65, 0.1779], ["C", 0.25, 0.75, 0.1779], ["Si", 0.0, 0.0, 0.1423], ["Si", 0.3, 0.1, 0.1423], ["Si", 0.2, 0.4, 0.1423], ["Si", 0.5, 0.5, 0.1423], ["Si", 0.4, 0.8, 0.1423], ["Si", 0.7, 0.9, 0.1423], ["Si", 0.6, 0.2, 0.1423], ["Si", 0.9, 0.3, 0.1423], ["Si", 0.8, 0.6, 0.1423], ["Si", 0.1, 0.7, 0.1423], ["C", 0.25, 0.25, 0.1067], ["C", 0.35, 0.95, 0.1067], ["C", 0.45, 0.65, 0.1067], ["C", 0.55, 0.35, 0.1067], ["C", 0.65, 0.05, 0.1067], ["C", 0.75, 0.75, 0.1067], ["C", 0.85, 0.45, 0.1067], ["C", 0.95, 0.15, 0.1067], ["C", 0.05, 0.85, 0.1067], ["C", 0.15, 0.55, 0.1067], ["Si", 0.0994, 0.2012, 0.0725], ["Si", 0.1993, 0.8996, 0.0735], ["Si", 0.2951, 0.5988, 0.0702], ["Si", 0.3986, 0.3016, 0.0711], ["Si", 0.5058, 0.0, 0.0708], ["Si", 0.6015, 0.7008, 0.0716], ["Si", 0.6982, 0.3968, 0.0708], ["Si", 0.7948, 0.0993, 0.0697], ["Si", 0.9006, 0.7995, 0.0719], ["Si", 0.0045, 0.4995, 0.0704], ["C", 0.1465, 0.0487, 0.0391], ["C", 0.4537, 0.1516, 0.0367], ["C", 0.3409, 0.4482, 0.0321], ["C", 0.6496, 0.5491, 0.037], ["C", 0.557, 0.8509, 0.0336], ["C", 0.8488, 0.9472, 0.0363], ["C", 0.7413, 0.2476, 0.0312], ["C", 0.0523, 0.3463, 0.0342], ["C", 0.9552, 0.651, 0.0351], ["C", 0.2489, 0.7549, 0.0371], ["Si", 0.9943, 0.0114, 0.003], ["Si", 0.3033, 0.0838, 0.0091], ["Si", 0.1997, 0.3638, 0.9936], ["Si", 0.4954, 0.5132, 0.0022], ["Si", 0.4009, 0.7981, 0.003], ["Si", 0.718, 0.8746, 0.9969], ["Si", 0.5762, 0.222, 0.9923], ["Si", 0.8993, 0.2982, 0.0007], ["Si", 0.8043, 0.5875, 0.0031], ["Si", 0.0965, 0.7313, 0.0003], ["O", 0.3647, 0.3719, 0.7895], ["Ga", 0.1379, 0.0914, 0.5176], ["O", 0.3312, 0.7337, 0.814], ["O", 0.9888, 0.218, 0.8147], ["O", 0.2478, 0.5962, 0.751], ["O", 0.5424, 0.1423, 0.9477], ["O", 0.6753, 0.9288, 0.6181], ["Ga", 0.1942, 0.3175, 0.6893], ["O", 0.822, 0.4415, 0.5195], ["O", 0.6593, 0.6706, 0.6697], ["O", 0.6803, 0.5606, 0.4502], ["O", 0.5497, 0.5307, 0.8367], ["O", 0.08, 0.4464, 0.6597], ["O", 0.7928, 0.0498, 0.7807], ["Ga", 0.3063, 0.2027, 0.6013], ["O", 0.7061, 0.1759, 0.8695], ["O", 0.3357, 0.2072, 0.8573], ["Y", 0.4976, 0.3414, 0.7282], ["Y", 0.8538, 0.2562, 0.7483], ["O", 0.3212, 0.1161, 0.5473], ["O", 0.3106, 0.1911, 0.7216], ["O", 0.1385, 0.1948, 0.6358], ["Ga", 0.3731, 0.5063, 0.6195], ["O", 0.6179, 0.239, 0.7802], ["O", 0.367, 0.3973, 0.6683], ["Ga", 0.6008, 0.04, 0.7685], ["O", 0.9146, 0.5416, 0.6055], ["O", 0.9353, 0.7189, 0.792], ["O", 0.5391, 0.5722, 0.7507], ["O", 0.4394, 0.1127, 0.6329], ["O", 0.8572, 0.4477, 0.9751], ["O", 0.1018, 0.9495, 0.7803], ["O", 0.2098, 0.9568, 0.6821], ["O", 0.9536, 0.1544, 0.976], ["Y", 0.0822, 0.681, 0.6364], ["Ga", 0.3918, 0.5622, 0.7941], ["O", 0.9024, 0.0727, 0.6905], ["O", 0.3068, 0.3851, 0.5788], ["Y", 0.5283, 0.3091, 0.8417], ["O", 0.4243, 0.9914, 0.7876], ["Ga", 0.004, 0.3464, 0.6114], ["O", 0.2515, 0.0291, 0.4721], ["O", 0.1053, 0.6024, 0.5424], ["O", 0.5435, 0.8461, 0.4513], ["Ga", 0.0532, 0.0207, 0.6542], ["Y", 0.0342, 0.5501, 0.7485], ["O", 0.0075, 0.619, 0.8738], ["Y", 0.5146, 0.7834, 0.6276], ["Ga", 0.3841, 0.0454, 0.6877], ["O", 0.2623, 0.2086, 0.9758], ["Ga", 0.5775, 0.7294, 0.7198], ["O", 0.4495, 0.6572, 0.9765], ["O", 0.5175, 0.9411, 0.8818], ["O", 0.7742, 0.7029, 0.5415], ["O", 0.8596, 0.9489, 0.8688], ["Y", 0.823, 0.9033, 0.5656], ["O", 0.3451, 0.9448, 0.9784], ["O", 0.7503, 0.2497, 0.4509], ["Ga", 0.9191, 0.5805, 0.5436], ["O", 0.698, 0.3295, 0.689], ["Y", 0.7236, 0.4819, 0.6379], ["O", 0.1565, 0.6472, 0.9605], ["O", 0.2332, 0.933, 0.8708], ["Y", 0.2504, 0.8182, 0.7429], ["O", 0.3038, 0.6789, 0.6239], ["O", 0.5893, 0.3036, 0.537], ["O", 0.8283, 0.4685, 0.7653], ["O", 0.0558, 0.3073, 0.5531], ["O", 0.0075, 0.1035, 0.4711], ["O", 0.0442, 0.876, 0.976], ["Ga", 0.6879, 0.009, 0.8994], ["O", 0.8226, 0.9379, 0.4518], ["O", 0.5678, 0.0796, 0.7097], ["O", 0.826, 0.2681, 0.6081], ["O", 0.5477, 0.5588, 0.5971], ["O", 0.0396, 0.7331, 0.7061], ["Y", 0.9091, 0.8877, 0.7433], ["O", 0.9874, 0.8776, 0.6212], ["Y", 0.6997, 0.1221, 0.6517], ["Y", 0.723, 0.6212, 0.8004], ["O", 0.4492, 0.5234, 0.4754], ["O", 0.7307, 0.9707, 0.9556], ["O", 0.6809, 0.8214, 0.7597], ["O", 0.4386, 0.8371, 0.6962], ["O", 0.143, 0.3923, 0.9443], ["Y", 0.8293, 0.2249, 0.5306], ["O", 0.2516, 0.7478, 0.4507], ["O", 0.6684, 0.0449, 0.5315], ["O", 0.7574, 0.7217, 0.9753], ["O", 0.2449, 0.3706, 0.4802], ["Y", 0.3475, 0.0787, 0.9112], ["O", 0.9564, 0.6534, 0.451], ["O", 0.5429, 0.381, 0.9737], ["O", 0.9891, 0.0461, 0.5509], ["Ga", 0.0766, 0.543, 0.9192], ["Y", 0.612, 0.5213, 0.5248], ["Ga", 0.8545, 0.1124, 0.8369], ["O", 0.0779, 0.3192, 0.7386], ["Ga", 0.1837, 0.4344, 0.5328], ["O", 0.0141, 0.3594, 0.4497], ["Y", 0.208, 0.1865, 0.7931], ["Ga", 0.3936, 0.8898, 0.839], ["O", 0.4752, 0.1554, 0.4562], ["Y", 0.0448, 0.8269, 0.847], ["Ga", 0.5067, 0.1413, 0.5253]]}, "structure_after_r2scan": {"lattice_angstrom": [[8.708, 4.354, 0.0], [-4.354, 8.708, 0.0], [0.0, 0.0, 30.6]], "sites_fractional": [["Si", 0.9649, 0.0085, 0.4318], ["Si", 0.3214, 0.0998, 0.4304], ["Si", 0.1769, 0.3857, 0.4311], ["Si", 0.5241, 0.5174, 0.43], ["Si", 0.3978, 0.7984, 0.4256], ["Si", 0.6862, 0.8937, 0.4239], ["Si", 0.6071, 0.2023, 0.4239], ["Si", 0.8902, 0.2999, 0.4215], ["Si", 0.8185, 0.6058, 0.4226], ["Si", 0.1054, 0.7027, 0.4262], ["C", 0.2498, 0.2456, 0.3949], ["C", 0.3532, 0.9523, 0.3919], ["C", 0.4542, 0.65, 0.3915], ["C", 0.5505, 0.3563, 0.3934], ["C", 0.6474, 0.0499, 0.39], ["C", 0.7506, 0.7504, 0.3894], ["C", 0.8498, 0.4523, 0.3883], ["C", 0.9426, 0.148, 0.3896], ["C", 0.0487, 0.8596, 0.3952], ["C", 0.1534, 0.5459, 0.3936], ["Si", 0.0996, 0.1964, 0.3567], ["Si", 0.1991, 0.9042, 0.3575], ["Si", 0.302, 0.5975, 0.3569], ["Si", 0.3983, 0.302, 0.3574], ["Si", 0.4984, 0.0, 0.3549], ["Si", 0.6008, 0.6994, 0.3548], ["Si", 0.6987, 0.4023, 0.3549], ["Si", 0.7976, 0.0985, 0.3543], ["Si", 0.9022, 0.8041, 0.3562], ["Si", 0.0037, 0.4994, 0.3553], ["C", 0.15, 0.05, 0.3201], ["C", 0.45, 0.15, 0.3201], ["C", 0.35, 0.45, 0.3201], ["C", 0.65, 0.55, 0.3201], ["C", 0.55, 0.85, 0.3201], ["C", 0.85, 0.95, 0.3201], ["C", 0.75, 0.25, 0.3201], ["C", 0.05, 0.35, 0.3201], ["C", 0.95, 0.65, 0.3201], ["C", 0.25, 0.75, 0.3201], ["Si", 0.0, 0.0, 0.2846], ["Si", 0.3, 0.1, 0.2846], ["Si", 0.2, 0.4, 0.2846], ["Si", 0.5, 0.5, 0.2846], ["Si", 0.4, 0.8, 0.2846], ["Si", 0.7, 0.9, 0.2846], ["Si", 0.6, 0.2, 0.2846], ["Si", 0.9, 0.3, 0.2846], ["Si", 0.8, 0.6, 0.2846], ["Si", 0.1, 0.7, 0.2846], ["C", 0.25, 0.25, 0.249], ["C", 0.35, 0.95, 0.249], ["C", 0.45, 0.65, 0.249], ["C", 0.55, 0.35, 0.249], ["C", 0.65, 0.05, 0.249], ["C", 0.75, 0.75, 0.249], ["C", 0.85, 0.45, 0.249], ["C", 0.95, 0.15, 0.249], ["C", 0.05, 0.85, 0.249], ["C", 0.15, 0.55, 0.249], ["Si", 0.1, 0.2, 0.2134], ["Si", 0.2, 0.9, 0.2134], ["Si", 0.3, 0.6, 0.2134], ["Si", 0.4, 0.3, 0.2134], ["Si", 0.5, 1.0, 0.2134], ["Si", 0.6, 0.7, 0.2134], ["Si", 0.7, 0.4, 0.2134], ["Si", 0.8, 0.1, 0.2134], ["Si", 0.9, 0.8, 0.2134], ["Si", 1.0, 0.5, 0.2134], ["C", 0.15, 0.05, 0.1779], ["C", 0.45, 0.15, 0.1779], ["C", 0.35, 0.45, 0.1779], ["C", 0.65, 0.55, 0.1779], ["C", 0.55, 0.85, 0.1779], ["C", 0.85, 0.95, 0.1779], ["C", 0.75, 0.25, 0.1779], ["C", 0.05, 0.35, 0.1779], ["C", 0.95, 0.65, 0.1779], ["C", 0.25, 0.75, 0.1779], ["Si", 0.0, 0.0, 0.1423], ["Si", 0.3, 0.1, 0.1423], ["Si", 0.2, 0.4, 0.1423], ["Si", 0.5, 0.5, 0.1423], ["Si", 0.4, 0.8, 0.1423], ["Si", 0.7, 0.9, 0.1423], ["Si", 0.6, 0.2, 0.1423], ["Si", 0.9, 0.3, 0.1423], ["Si", 0.8, 0.6, 0.1423], ["Si", 0.1, 0.7, 0.1423], ["C", 0.25, 0.25, 0.1067], ["C", 0.35, 0.95, 0.1067], ["C", 0.45, 0.65, 0.1067], ["C", 0.55, 0.35, 0.1067], ["C", 0.65, 0.05, 0.1067], ["C", 0.75, 0.75, 0.1067], ["C", 0.85, 0.45, 0.1067], ["C", 0.95, 0.15, 0.1067], ["C", 0.05, 0.85, 0.1067], ["C", 0.15, 0.55, 0.1067], ["Si", 0.0999, 0.2008, 0.0722], ["Si", 0.199, 0.8989, 0.0729], ["Si", 0.295, 0.5986, 0.07], ["Si", 0.399, 0.3007, 0.071], ["Si", 0.5058, 0.0002, 0.0707], ["Si", 0.602, 0.7009, 0.0714], ["Si", 0.6982, 0.3971, 0.0708], ["Si", 0.7951, 0.0992, 0.07], ["Si", 0.9017, 0.7988, 0.0715], ["Si", 0.0053, 0.4994, 0.0699], ["C", 0.1471, 0.0486, 0.0387], ["C", 0.4538, 0.1509, 0.0364], ["C", 0.3419, 0.4478, 0.0324], ["C", 0.6502, 0.5496, 0.0372], ["C", 0.5573, 0.8509, 0.0334], ["C", 0.849, 0.9473, 0.0368], ["C", 0.7417, 0.2475, 0.0319], ["C", 0.0537, 0.3461, 0.0338], ["C", 0.957, 0.6503, 0.0339], ["C", 0.2478, 0.7536, 0.036], ["Si", 0.9932, 0.0125, 0.0033], ["Si", 0.3032, 0.084, 0.0082], ["Si", 0.2038, 0.3631, 0.9939], ["Si", 0.4965, 0.5127, 0.0026], ["Si", 0.4016, 0.797, 0.003], ["Si", 0.7199, 0.8745, 0.9971], ["Si", 0.5795, 0.223, 0.993], ["Si", 0.8985, 0.2988, 0.0011], ["Si", 0.8043, 0.587, 0.0028], ["Si", 0.0964, 0.7321, 0.9977], ["O", 0.4024, 0.3548, 0.788], ["Ga", 0.1389, 0.0959, 0.5191], ["O", 0.4426, 0.745, 0.799], ["O", 0.0287, 0.204, 0.8136], ["O", 0.2753, 0.5877, 0.7619], ["O", 0.5553, 0.1444, 0.9476], ["O", 0.6914, 0.9144, 0.6187], ["Ga", 0.2174, 0.3107, 0.6894], ["O", 0.8353, 0.4239, 0.5209], ["O", 0.6815, 0.6542, 0.6673], ["O", 0.6839, 0.5582, 0.4504], ["O", 0.5759, 0.5138, 0.8378], ["O", 0.1163, 0.4214, 0.6514], ["O", 0.8278, 0.0397, 0.7806], ["Ga", 0.3254, 0.1858, 0.5996], ["O", 0.744, 0.1717, 0.869], ["O", 0.3629, 0.2042, 0.8591], ["Y", 0.5271, 0.3206, 0.7268], ["Y", 0.8836, 0.2534, 0.748], ["O", 0.3366, 0.0992, 0.5463], ["O", 0.3278, 0.1775, 0.7199], ["O", 0.1582, 0.1701, 0.6331], ["Ga", 0.3864, 0.4904, 0.6195], ["O", 0.6592, 0.2327, 0.7789], ["O", 0.3926, 0.3892, 0.6699], ["Ga", 0.6358, 0.0335, 0.7667], ["O", 0.9333, 0.5221, 0.6057], ["O", 0.9379, 0.7206, 0.7993], ["O", 0.5712, 0.5533, 0.7474], ["O", 0.4595, 0.1038, 0.6326], ["O", 0.8536, 0.4457, 0.9758], ["O", 0.1343, 0.9195, 0.7813], ["O", 0.2302, 0.9378, 0.6822], ["O", 0.9527, 0.1556, 0.9764], ["Y", 0.0976, 0.6561, 0.6411], ["Ga", 0.433, 0.5485, 0.7942], ["O", 0.9282, 0.0564, 0.6907], ["O", 0.3219, 0.3705, 0.5782], ["Y", 0.5617, 0.2919, 0.8413], ["O", 0.4573, 0.0188, 0.7894], ["Ga", 0.0276, 0.318, 0.608], ["O", 0.2403, 0.038, 0.4707], ["O", 0.1181, 0.588, 0.5417], ["O", 0.5441, 0.8464, 0.4508], ["Ga", 0.0751, 0.0013, 0.6528], ["Y", 0.0642, 0.5425, 0.7711], ["O", 0.1169, 0.5977, 0.8564], ["Y", 0.5338, 0.7645, 0.6255], ["Ga", 0.4042, 0.0324, 0.6863], ["O", 0.2644, 0.2079, 0.9746], ["Ga", 0.6022, 0.7162, 0.7176], ["O", 0.4492, 0.6559, 0.9766], ["O", 0.5515, 0.9428, 0.8804], ["O", 0.7854, 0.6853, 0.5435], ["O", 0.8937, 0.9454, 0.8705], ["Y", 0.8388, 0.8852, 0.5665], ["O", 0.3478, 0.944, 0.9779], ["O", 0.7504, 0.2487, 0.4505], ["Ga", 0.9327, 0.5643, 0.5442], ["O", 0.731, 0.3174, 0.6888], ["Y", 0.7421, 0.4636, 0.6354], ["O", 0.1555, 0.6666, 0.9538], ["O", 0.2744, 0.9172, 0.8663], ["Y", 0.2803, 0.7985, 0.7412], ["O", 0.3185, 0.6632, 0.6263], ["O", 0.6016, 0.2868, 0.5367], ["O", 0.8562, 0.4591, 0.7742], ["O", 0.0807, 0.2825, 0.5485], ["O", 0.9943, 0.1015, 0.4749], ["O", 0.0413, 0.8787, 0.9756], ["Ga", 0.7216, 0.0055, 0.899], ["O", 0.8223, 0.9349, 0.4516], ["O", 0.5881, 0.0748, 0.7089], ["O", 0.8472, 0.2479, 0.6066], ["O", 0.5604, 0.5427, 0.5964], ["O", 0.0672, 0.6981, 0.7141], ["Y", 0.9379, 0.872, 0.7436], ["O", 0.0001, 0.8518, 0.625], ["Y", 0.7279, 0.1052, 0.6519], ["Y", 0.7324, 0.6189, 0.7994], ["O", 0.4573, 0.5212, 0.4773], ["O", 0.7413, 0.9699, 0.9559], ["O", 0.7072, 0.8189, 0.7546], ["O", 0.4643, 0.8254, 0.6942], ["O", 0.1564, 0.4012, 0.9445], ["Y", 0.8362, 0.205, 0.5284], ["O", 0.2528, 0.7481, 0.4504], ["O", 0.679, 0.0264, 0.5318], ["O", 0.7567, 0.7213, 0.9752], ["O", 0.2543, 0.3706, 0.4772], ["Y", 0.3744, 0.0694, 0.9109], ["O", 0.9579, 0.6527, 0.4507], ["O", 0.5436, 0.3809, 0.9742], ["O", 0.002, 0.0276, 0.5541], ["Ga", 0.1402, 0.5455, 0.9102], ["Y", 0.6249, 0.5052, 0.5244], ["Ga", 0.89, 0.1056, 0.8364], ["O", 0.1035, 0.3291, 0.7384], ["Ga", 0.2018, 0.4246, 0.5313], ["O", 0.0196, 0.356, 0.4487], ["Y", 0.2507, 0.1767, 0.7941], ["Ga", 0.4375, 0.8918, 0.835], ["O", 0.4765, 0.1514, 0.4557], ["Y", 0.0756, 0.8264, 0.8472], ["Ga", 0.5185, 0.1243, 0.5252]]}, "definitions": "The barrier for holes is the channel's valence edge less the insulator's, and that for electrons is the insulator's conduction edge less the channel's. By our own rule, the glass's valence edge passes over one filled level for every 20 anions, which in oxides usually puts it 0.2 to 0.7 eV under the highest, and with nitrogen can put it further. Its conduction edge passes over up to as many empty levels that are spread over fewer than ten atoms.", "run_times": ["r²SCAN and HSE06 on the channel's crystal in our DFT code (8 atoms): 9 s on 16 vCPUs (AMD EPYC).", "melt, quench and vibrations of the glass with PET-MAD, 6 runs (110 atoms): 2,255 to 2,352 s each on 4 vCPUs (AMD EPYC).", "r²SCAN relaxation of the glass in our DFT code, 6 runs (110 atoms): 158 to 882 s each on 16 vCPUs (AMD EPYC, Intel Xeon).", "levels of the glass in our DFT code, once with HSE06 and twice with dielectric-dependent PBE0, 6 runs (110 atoms): 280 to 1,529 s each on 16 vCPUs (AMD EPYC, Intel Xeon).", "melt and quench of the insulator on the channel with PET-MAD, 10 runs (235 atoms): 532 to 2,068 s each on 16 vCPUs (AMD EPYC, Intel Xeon).", "r²SCAN relaxation of the stack in our DFT code, 10 runs (235 atoms): 98 to 202 s each on 16 vCPUs (AMD EPYC, Intel Xeon)."]}